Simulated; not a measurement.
{"formula": "BaPtIn4", "space_group": "Cmcm", "property": "plasma frequency and Fermi velocity", "method": {"name": "r²SCAN", "program": "The DFT code and BoltzTraP2 26.3.1", "known_error": "In our tests on 28 metals, its plasma frequencies missed the measured ones by 13% in the median and were mostly too high, most of all in the magnets Fe and FeSn, at 1.7 and 2.6 times the measured."}, "notes": ["BoltzTraP2 interpolated the bands from 847 irreducible k-points. The sums over the Fermi surface are at 300 K, without spin–orbit coupling. The plasma frequency is Drude's, unscreened. All electrons are taken to have one mean free path λ, which isn't calculated. Correlations that make electrons heavier are left out."], "values": {"plasma_frequency_eV": 4.4, "rms_fermi_velocity_1e5_m_per_s": 7.36, "resistivity_times_mean_free_path_1e-16_ohm_m2": 19.9, "lowest_plasma_frequency_eV": 3.32, "highest_plasma_frequency_eV": 5.51, "resistivity_times_mean_free_path_along_best_axis_1e-16_ohm_m2": 12.9, "resistivity_times_mean_free_path_along_worst_axis_1e-16_ohm_m2": 31.5}, "structure": {"cell": {"a": 4.683, "b": 17.734, "c": 7.496}, "sites": [["Ba", "4c", 0, 0.3792, 0.25], ["Pt", "4c", 0, 0.7233, 0.25], ["In", "4a", 0, 0, 0], ["In", "4c", 0, 0.5725, 0.25], ["In", "8f", 0, 0.1882, 0.0513]], "relaxed_in": "r²SCAN", "starting_structure": "a calculated one from the Alexandria database"}, "ground_state": {"method": "r²SCAN", "program": "dft", "energy_above_hull_meV_per_atom": 18, "magnetic_order": "none"}, "notes_on_the_results": {"notes": ["The plasma frequency is 5.51 eV along a, 4.09 along c and 3.32 along b, with a root mean square of 4.40. On their own k-mesh, these sums have 0.35 states per eV and atom at the Fermi level.", "The resistivity times λ is 12.9 × 10⁻¹⁶ Ω m² along a, 24.2 along c and 31.5 along b, with a harmonic mean of 19.9."]}, "run_times": {"this_property": ["r²SCAN single point with band energies, 7 runs (12 atoms, 160 k-points): from 9 s (bands at 51 k-points) to 34 s (bands at 320 k-points) on 16 vCPUs (AMD EPYC), summing to 2.7 min.", "BoltzTraP2, band interpolation and Boltzmann transport, 4 runs (12 atoms, 7 bands): from 5 s (51 irreducible k-points) to 8 s (847 irreducible k-points) on 4 vCPUs (AMD EPYC), summing to 24 s.", "Together these used 45 vCPU-minutes."]}}